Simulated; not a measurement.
{"formula": "Li2HfTiPt2Ga2", "space_group": "P-4m2", "property": "refractive index and optical absorption", "method": {"name": "r²SCAN by independent particles, moved to HSE06's gap, without excitons, local fields, phonons or spin–orbit coupling", "program": "dft", "known_error": "In our tests on 54 crystals with direct gaps over 1.2 eV, it missed the refractive index measured below the gap by 3% on average, while Abbe numbers were about a quarter too high, and absorption near the edge was often only half the measured."}, "notes": ["If p, d or f levels of Pt form a band edge, spin–orbit coupling mixes them, which can brighten a weak or forbidden transition, though not one that parity forbids.", "The onsets share the error of HSE06's gap. In our tests on nine compounds of Pd, Pt or Ir without moments, none an oxide, fluoride or chloride, HSE06 missed the measured gap by 0.3 eV on average, either way.", "Coordinates of k are in the reciprocal axes of the conventional cell.", "The remaining notes are on the crystal's structure and ground state.", "In an intermetallic compound, boride, carbide or silicide of a transition metal, the gap in r²SCAN can be too wide as well as too narrow."], "caution": "Some of these results are doubtful; see the notes after them.", "values": {"refractive_index_at_long_wavelengths": 3.99, "electronic_permittivity": 15.9, "refractive_index_at_589_nm": 5.5, "refractive_index_at_589_nm_by_polarisation": {"across c": 5.58, "along c": 5.34}, "birefringence_at_long_wavelengths": 0.014, "birefringence_at_589_nm": 0.242, "abbe_number": null, "onset_of_direct_absorption_at_1_per_μm_eV": 2.12, "onset_above_band_gap_eV": 0.4, "onset_of_direct_absorption_at_10_per_μm_eV": 2.24, "direct_absorption_at_589_nm_per_μm": 0.77, "efficiency_of_an_ideal_solar_cell_0.5_μm_thick_by_direct_absorption_percent": 16.4}, "structure": {"cell": {"a": 4.37, "c": 6.203}, "sites": [["Li", "2g", 0, 0.5, 0.2658], ["Hf", "1a", 0, 0, 0], ["Ti", "1c", 0.5, 0.5, 0.5], ["Pt", "2g", 0, 0.5, 0.7421], ["Ga", "1b", 0.5, 0.5, 0], ["Ga", "1d", 0, 0, 0.5]], "relaxed_in": "r²SCAN", "starting_structure": "a calculated one from the Open Quantum Materials Database"}, "ground_state": {"method": "r²SCAN", "program": "dft", "energy_above_hull_meV_per_atom": 4, "magnetic_order": "none"}, "notes_on_the_results": {"notes": ["Every transition is moved up by 0.36 eV, which makes the least direct gap 2.01 eV, as in HSE06. The band gap in HSE06 is 1.73 eV, and without phonons nothing is absorbed between the two.", "The transition across r²SCAN's least direct gap, at a point near k = (0.29, 0, 0), is forbidden or nearly so: its Kane energy 2|p|²/m is under 0.01 eV. The first transition at that point whose mean Kane energy is 1 eV or more lies 1.48 eV higher.", "The polarisations' onsets lie close together: their spread, from where one reaches 1 per μm to where all do, is 0.05 eV.", "Up to 9 eV, the mean ε₂, smoothed by 0.1 eV, has peaks of 32 at 2.6 eV and 16 at 5.7 eV.", "Light of 589 nm lies above the direct gap, so the index there is the real part of a complex one, which we haven't tested and which can change fast with the wavelength. The mean index rises by 0.9591 from 656 to 486 nm, for an Abbe number of 4.7, which doesn't count, since the crystal absorbs at or near those wavelengths.", "Sunlight (AM1.5G) offers 21.8 mA/cm² above the band gap of 1.73 eV, of which a film 500 nm thick on a mirror, with no reflection at its front, absorbs 12.6 by direct transitions. With only the radiative loss of a perfect absorber with that gap, a film's efficiency would be 16.4%.", "Spin–orbit coupling, which is left out, narrows the least direct gap by 0.09 eV, and may move the onsets by as much."]}, "run_times": {"this_property": ["HSE06 single point with band energies (8 atoms, 108 k-points, bands at 7 k-points): 25 s on 16 vCPUs (Intel Xeon).", "r²SCAN single point with independent-particle optics (8 atoms, 150 k-points, 75-point k-mesh for the optics, 99 bands, k·p interpolation between the k-points): 52 s on 4 vCPUs (Intel Xeon).", "r²SCAN single point with independent-particle optics (8 atoms, 150 k-points, 1 k-point for the optics, 33 empty bands): 20 s on 4 vCPUs (Intel Xeon).", "Together these used 11 vCPU-minutes."]}}